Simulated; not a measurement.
{"formula": "AgBiMo4O14", "space_group": "I4", "property": "elastic stiffness", "method": {"name": "r²SCAN, from the stresses under small strains with the atoms relaxed, at 0 K", "program": "dft", "known_error": "In our tests of r²SCAN on semiconductors and insulators without moments, the bulk modulus was typically 6% from the measured one (167 crystals), and the shear modulus 4%, mostly too high (57)."}, "notes": ["The values leave out spin–orbit coupling.", "The remaining notes are on the crystal's structure and ground state.", "r²SCAN puts Cu's and Ag's filled d levels too high, so such a compound's gap is typically 0.8 to 1.5 eV too narrow, and can close.", "With spin–orbit coupling a gap in r²SCAN is usually too narrow, so it needn't be nearer the real one than the gap without."], "caution": "Some of these results are doubtful; see the notes after them.", "structure": {"cell": {"a": 8.939, "c": 8.26}, "sites": [["Ag", "2a", 0, 0, 0.0025], ["Bi", "2a", 0, 0, 0.4089], ["Mo", "8c", 0.1226, 0.3333, 0.7178], ["O", "4b", 0, 0.5, 0.1828], ["O", "8c", 0.0656, 0.2449, 0.8917], ["O", "8c", 0.1039, 0.2095, 0.5556], ["O", "8c", 0.1097, 0.8091, 0.2365]], "relaxed_in": "r²SCAN", "starting_structure": "a calculated one from the Open Quantum Materials Database"}, "values": {"bulk_modulus_GPa": null, "shear_modulus_GPa": null, "young_modulus_GPa": null, "poisson_ratio": null, "elastically_stable": null, "elastic_constants_GPa": null, "density_g_per_cm3": 4.65}, "ground_state": {"method": "r²SCAN", "program": "dft", "energy_above_hull_meV_per_atom": 45, "magnetic_order": "none"}, "notes_on_the_results": {"notes": ["A strain of about 1% moves atoms by up to 0.40 Å, too far for the stresses to be taken as linear in it, so there are no reliable elastic constants. The crystal is very soft along that motion, or unstable. Atoms of the site O3, counting that element's sites in the structure's order, move furthest, one of them roughly along [1−11], under the strain ε₁ = −1% (x along a and y in the plane of a and b).", "A linear fit to the stresses all the same gives, in GPa, C₁₁ = 35.6, C₁₂ = 37.4, C₁₃ = 22.8, C₃₃ = 41.7, C₄₄ = 9.8, C₆₆ = −9.7, C₁₆ = −21.3 (atoms relaxed under strains of about 1%, x along a and y in the plane of a and b). By those the crystal would be mechanically unstable, but such a fit can't show that it is. These numbers may be far off, and don't count as results."]}, "run_times": {"this_property": ["r²SCAN relaxation in a fixed cell for the elastic constants, 4 runs (20 atoms, 4×4×4 k-mesh): from 57 s (11 steps) to 97 s (10 steps) on 16 vCPUs (AMD EPYC), summing to 5.2 min."]}}